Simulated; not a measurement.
{"formula": "K2Ca(CO3)2", "space_group": "R-3m", "property": "relaxed structure and ground state", "method": {"name": "r²SCANh", "program": "dft", "in_general": "The crystal is relaxed with density functional theory in a plane-wave PAW code, using r²SCANh, a hybrid of r²SCAN with a tenth of exact exchange, with spin. DFT starts from a learned potential's guess (PET-MAD or PET-OMat) where that lies near the starting structure, and from the starting structure too where the guess goes far. A few collinear magnetic orders are tried wherever a moment survives, and the relaxation keeps the starting symmetry unless such an order lowers it. All this is at 0 K, for perfectly ordered crystals, without zero-point energy, spin–orbit coupling, a Hubbard U or long-range dispersion forces. Here r²SCAN relaxes each crystal first and searches its magnetic orders. r²SCANh then relaxes it again on a coarser k-mesh, and its energy is corrected to the usual mesh by the change that r²SCAN shows between the two. That leaves an error of about 2 meV per atom in an insulator, and up to 20 in a metal. Where both functionals give a crystal no moments and a gap of over 0.15 eV, and r²SCAN shows that the coarser mesh displaces its structure, that is corrected in the same way."}, "values": {"volume_Å3_per_atom": 13.63, "density_g_per_cm3": 2.64, "formation_energy_eV_per_atom": -2.184, "band_gap_eV": 6.05, "least_direct_gap_eV": 6.05, "magnetic_order": "none"}, "structure": {"cell": {"a": 5.369, "c": 18.021}, "sites": [["K", "6c", 0, 0, 0.2085], ["Ca", "3a", 0, 0, 0], ["C", "6c", 0, 0, 0.4124], ["O", "18h", 0.138, 0.862, 0.5872]], "relaxed_in": "r²SCANh", "starting_structure": "a measured one from the Crystallography Open Database", "before_relaxation": {"space_group": "R-3m", "cell": {"a": 5.382, "c": 18.156}, "sites": [["K", "6c", 0, 0, 0.2093], ["Ca", "3a", 0, 0, 0], ["C", "6c", 0, 0, 0.4117], ["O", "18h", 0.1378, 0.8622, 0.5875]]}}, "measured": ["Measured at an unlisted temperature: a = 5.382 Å and c = 18.156 Å (Effenberger and Langhof, Acta Crystallographica C, 1984; COD 9016684). The relaxed volume is 1.2% smaller. In the measured cell, the relaxed fractional coordinates put every atom within 0.02 Å of its measured place."], "notes_on_the_results": {"notes": ["Relaxed K₂Ca(CO₃)₂: space group R-3m, 11 atoms in the primitive cell, 13.63 Å³ per atom, 2.64 g/cm³", "Neighbours: K has 9 O (6 at 2.82 and 3 at 2.95 Å), 4 C (3 at 3.21 and 1 at 3.67 Å) and 3 K at 3.45 Å [3 more C at 3.88 Å]. Ca has 6 O at 2.31 Å [CaO₆ octahedron, angles 86 to 94°]. C has 3 O at 1.28 Å and 4 K (3 at 3.21 and 1 at 3.67 Å). O has 1 C at 1.28 Å, 1 Ca at 2.31 Å and 3 K (2 at 2.82 and 1 at 2.95 Å). The shortest K–Ca distance is 3.76 Å.", "Formation energy: −2.184 eV per atom, from bcc K (space group Im-3m), fcc Ca (space group Fm-3m), graphite (space group P6_3/mmc) and O₂ molecules.", "Magnetism: no moments.", "r²SCAN had relaxed the crystal to 13.67 Å³ per atom.", "Band gap (r²SCANh): 6.05 eV, direct, at Γ. On this structure r²SCAN's gap is 5.13 eV, and direct."]}, "run_times": {"this_calculation": ["r²SCAN single point, 4 runs (11 atoms): from 3 s (25 k-points) to 10 s (108 k-points, spin-polarised) on 4 vCPUs (AMD EPYC), summing to 25 s.", "r²SCAN relaxation (11 atoms, 108 k-points, 6 steps): 10 s on 4 vCPUs (AMD EPYC).", "r²SCANh relaxation (11 atoms, 25 k-points, 5 steps): 11 s on 16 vCPUs (AMD EPYC).", "r²SCAN single point with band energies, 2 runs (11 atoms, 108 k-points): 3 s (bands at 13 k-points) and 5 s (bands at 60 k-points) on 4 vCPUs (AMD EPYC).", "r²SCANh single point with band energies (11 atoms, 36 k-points, bands at 2 k-points): 7 s on 16 vCPUs (Intel Xeon).", "Together these used 7.7 vCPU-minutes."]}}